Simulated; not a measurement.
{"formula": "Pt8Cu3B2", "space_group": "C2/m", "property": "electric field gradients and quadrupole couplings", "method": {"name": "r²SCAN", "program": "dft", "known_error": "These runs use's own PAW data, which differ from the ground state's."}, "notes": ["The gradients are for atoms at rest. Vzz is the tensor's principal value of largest size. A coupling is the size of eQVzz/h, for the isotope's tabulated quadrupole moment Q (Stone, IAEA, INDC(NDS)-0833, 2021). A site's number counts its element's sites in the structure's order.", "Spin–orbit coupling is left out, which can move the gradients at and beside Pt. In our tests it moved some heavy elements' by next to nothing, and Bi's in Bi₂Se₃ by over half."], "caution": "Some of these results are doubtful; see the notes after them.", "structure": {"cell": {"a": 12.104, "b": 7.956, "c": 3.874, "beta": 100.68}, "sites": [["Pt", "4i", 0.1596, 0, 0.5901], ["Pt", "4i", 0.3825, 0, 0.4446], ["Pt", "8j", 0.1447, 0.2484, 0.081], ["Cu", "2a", 0, 0, 0], ["Cu", "4h", 0, 0.2233, 0.5], ["B", "4i", 0.3119, 0, 0.9162]], "relaxed_in": "r²SCAN", "starting_structure": "a calculated one from the Alexandria database"}, "values": {"sites": {"Pt1": {"Vzz_1e21_V_per_m2": 6.0, "asymmetry": 0.59, "Vzz_axis": "towards a neighbouring B"}, "Pt2": {"Vzz_1e21_V_per_m2": 10.4, "asymmetry": 0.51, "Vzz_axis": "at 36° to its shortest bond (to B)"}, "Pt3": {"Vzz_1e21_V_per_m2": 8.21, "asymmetry": 0.49, "Vzz_axis": "at 81° to its shortest bond (to B)"}, "Cu1": {"Vzz_1e21_V_per_m2": 2.12, "asymmetry": 0.55, "isotope": "63Cu", "quadrupole_coupling_size_MHz": 11.3, "highest_NQR_line_MHz": 5.92}, "Cu2": {"Vzz_1e21_V_per_m2": 1.07, "asymmetry": 0.71, "isotope": "63Cu", "quadrupole_coupling_size_MHz": 5.7, "highest_NQR_line_MHz": 3.08}, "B": {"Vzz_1e21_V_per_m2": 0.93, "asymmetry": 0.16, "isotope": "11B", "quadrupole_coupling_size_MHz": 0.915, "highest_NQR_line_MHz": 0.459}}}, "ground_state": {"method": "r²SCAN", "program": "dft", "energy_above_hull_meV_per_atom": 85, "magnetic_order": "none"}, "notes_on_the_results": {"notes": ["By Löwdin's projections in the DFT code, Pt1's d orbitals hold 9.01 electrons, and dxy + dx²−y² − (dxz + dyz)/2 − dz² is +0.15, with z along the axis of Vzz; Pt2's d orbitals hold 8.92 electrons, and dxy + dx²−y² − (dxz + dyz)/2 − dz² is +0.01, with z along the axis of Vzz; Pt3's d orbitals hold 9.01 electrons, and dxy + dx²−y² − (dxz + dyz)/2 − dz² is −0.14, with z along the axis of Vzz. These counts move charge from anions to cations, so they compare only between sites with like neighbours, and to about 0.03 electron. A positive imbalance makes Vzz more positive, but uneven p orbitals, which aren't counted, often outweigh it.", "The gradient at Pt1, Pt2 and Pt3 is what is left of large parts that cancel.", "At Cu1, Cu2 and B, a coarser mesh of k-points may change the gradient by up to a quarter, or by 0.04 × 10²¹ V/m² where it is small.", "We haven't compared a gradient at Pt1, Pt2 and Pt3 with measurement, so the known error doesn't cover it."]}, "run_times": {"this_property": ["r²SCAN single point with electric field gradients (13 atoms, 1,152 k-points): 37 s on 16 vCPUs (Intel Xeon).", "r²SCAN single point with electric field gradients on a coarser k-mesh as a check (13 atoms, 528 k-points): 66 s on 4 vCPUs (Intel Xeon).", "r²SCAN single point (13 atoms, 528 k-points): 35 s on 16 vCPUs (Intel Xeon).", "Together these used 24 vCPU-minutes."]}}